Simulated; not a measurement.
{"formula": "KNbOI4", "space_group": "C2", "property": "spin–orbit splittings at the band edges", "method": {"name": "r²SCAN with spin–orbit coupling", "program": "dft", "known_error": "In our tests on 11 semiconductors with no atom heavier than tellurium, r²SCAN's split-off energies were typically 5% under the measured ones (in Carrier and Wei, arXiv:cond-mat/0403409), while its gaps are usually too narrow, and its spin splittings have had only one test against measurement (Sakano et al., arXiv:1205.3005)."}, "notes": ["The bands, and so the gap, were made self-consistent with spin–orbit coupling, with no atom moved.", "Coordinates of k are in the reciprocal axes of the conventional cell."], "caution": "The crystal's structure or ground state is in some doubt; see the notes after the results.", "structure": {"cell": {"a": 14.484, "b": 4.079, "c": 8.121, "beta": 106.6}, "sites": [["K", "2a", 0, 0, 0], ["Nb", "2b", 0, 0.5727, 0.5], ["O", "2b", 0, 0.004, 0.5], ["I", "4c", 0.1411, 0.4973, 0.332], ["I", "4c", 0.1442, 0.4984, 0.8108]], "relaxed_in": "r²SCAN+rVV10", "starting_structure": "a calculated one, made by putting other elements into a structure from the Materials Project or the Crystallography Open Database and relaxing it with the learned potential PET-OMat"}, "values": {"r²SCAN_gap_without_the_coupling_eV": 0.92, "r²SCAN_gap_with_the_coupling_eV": 0.85, "valence_top_at": "near k = (0.83, 0, −0.21)", "conduction_bottom_at": "near k = (0.06, 0, 0.02)", "valence_spin_splitting_meV": 45, "conduction_spin_splitting_meV": 8, "conduction_spin_splitting_coefficient_α_eV_Å": 0.11}, "ground_state": {"method": "r²SCAN+rVV10", "program": "dft", "energy_above_hull_meV_per_atom": 11, "magnetic_order": "none"}, "notes_on_the_results": {"notes": ["Without the coupling, neither edge is a threefold level that lies clear of the other bands, so no split-off energy is given.", "Spins at the valence edge: the band's two branches lie 45 meV apart, with their spins along [3 0 −1]. The edge is a valley away from the k-points at which time reversal makes them meet, so it has no linear coefficient. Of such points the band comes nearest to the edge at Γ, 32 meV lower, near which its branches part by 2αk, with α of 0.39 eV Å along [3 0 −1] and next to nothing across it.", "Spins at the conduction edge: the band's two branches lie 7.7 meV apart. The edge lies 0.037 Å⁻¹ from Γ, where time reversal makes them meet, and 1.9 meV lower than the band there. Near Γ they part by 2αk, with a linear coefficient α of 0.11 eV Å roughly along [1 0 3], 0.05 along [1 0 −1], and next to nothing at right angles to both. The spins mix Rashba's pattern with a radial one. Their component along any one axis makes up at most 81% of their squared length, with each direction of k weighted by its splitting squared. Rashba's pattern makes up 82% of the spins' squared length, with the same weights.", "The remaining notes are on the crystal's structure and ground state.", "At its size, the gap in r²SCAN+rVV10 is typically 20 to 40% too narrow, by our tests, and can be under half the real one."]}, "run_times": {"this_property": ["r²SCAN single point, 2 runs (7 atoms): 10 s (36 k-points) and 30 s (200 k-points) on 4 vCPUs (Intel Xeon).", "r²SCAN single point with band energies (7 atoms, 108 k-points, bands at 179 k-points): 20 s on 16 vCPUs (Intel Xeon).", "r²SCAN single point with band energies (7 atoms, 108 k-points, bands at 16 k-points): 39 s on 4 vCPUs (Intel Xeon).", "r²SCAN+SOC single point with band energies (7 atoms, 80 k-points, with a search for the band edges over many further k-points): 42 s on 16 vCPUs (Intel Xeon).", "Together these used 22 vCPU-minutes."]}}